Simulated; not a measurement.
{"formula": "Mg2ZnIrO6", "space_group": "R3", "property": "refractive index and optical absorption", "method": {"name": "r²SCAN by independent particles, moved to HSE06's gap, without excitons, local fields, phonons or spin–orbit coupling", "program": "dft", "known_error": "We have no test on magnets, and in our tests on 54 other crystals with direct gaps over 1.2 eV, it missed the refractive index measured below the gap by 3% on average."}, "notes": ["Spin–orbit coupling, which is left out, may change the gap and this spectrum.", "The onsets share the error of HSE06's gap. In our one test on a magnet of a 4d or 5d metal HSE06's gap was about 2 eV wider than the measured one, and in 44 magnetic insulators of 3d metals it missed by 0.7 eV on average.", "The remaining notes are on the crystal's structure and ground state.", "With spin–orbit coupling a gap in r²SCAN is usually too narrow, so it needn't be nearer the real one than the gap without.", "The magnetic orders were compared without spin–orbit coupling, which is strong on Ir, and can change which is lowest.", "r²SCAN can choose the wrong magnetic order, or give one to a crystal that really has none."], "caution": "Some of these results are doubtful; see the notes after them.", "structure": {"cell": {"a": 5.132, "c": 13.807}, "sites": [["Mg", "3a", 0, 0, 0], ["Mg", "3a", 0, 0, 0.4936], ["Zn", "3a", 0, 0, 0.2154], ["Ir", "3a", 0, 0, 0.6955], ["O", "9b", 0, 0.7052, 0.6043], ["O", "9b", 0.0289, 0.3341, 0.7652]], "relaxed_in": "r²SCAN", "starting_structure": "a calculated one from the Alexandria database"}, "values": {"refractive_index_at_long_wavelengths": 2.57, "electronic_permittivity": 6.58, "refractive_index_at_589_nm": 3.47, "refractive_index_at_589_nm_by_polarisation": {"across c": 3.56, "along c": 3.29}, "birefringence_at_long_wavelengths": 0.108, "birefringence_at_589_nm": 0.51, "abbe_number": null, "onset_of_direct_absorption_at_1_per_μm_eV": 2.02, "onset_above_band_gap_eV": 0.16, "onset_of_direct_absorption_at_10_per_μm_eV": 2.2, "direct_absorption_at_589_nm_per_μm": 4.3, "efficiency_of_an_ideal_solar_cell_0.5_μm_thick_by_direct_absorption_percent": 20.3}, "ground_state": {"method": "r²SCAN", "program": "dft", "energy_above_hull_meV_per_atom": 38, "magnetic_order": "antiferromagnetic", "kind_of_order_is_decided_in_this_method": false}, "notes_on_the_results": {"notes": ["Every transition is moved up by 1.18 eV, which makes the least direct gap 2.00 eV, as in HSE06. The band gap in HSE06 is 1.86 eV, and without phonons nothing is absorbed between the two.", "The transition across r²SCAN's least direct gap is forbidden or nearly so: its Kane energy 2|p|²/m is under 0.01 eV. No transition at that point up to 3.0 eV higher has a mean Kane energy of 1 eV.", "The polarisations' onsets lie close together: their spread, from where one reaches 1 per μm to where all do, is 0.03 eV.", "Up to 9 eV, the mean ε₂, smoothed by 0.1 eV, has peaks of 7.9 at 2.4 eV, 6.8 at 3.7 eV, 1.7 at 5.6 eV and 6.2 at 7.7 eV.", "Light of 589 nm lies above the direct gap, so the index there is the real part of a complex one, which we haven't tested and which can change fast with the wavelength. The mean index doesn't rise from 656 nm to 486, where it is 3.06 and 2.24, so it has no Abbe number.", "Sunlight (AM1.5G) offers 17.9 mA/cm² above the band gap of 1.86 eV, of which a film 500 nm thick on a mirror, with no reflection at its front, absorbs 14.2 by direct transitions. With only the radiative loss of a perfect absorber with that gap, a film's efficiency would be 20.3%. That is as uncertain as the absorption near the edge.", "The shift exceeds the gap that it corrects, so the strength of the absorption near the edge is uncertain. Where that absorption is strong, the index is uncertain too, even at long wavelengths. In a magnet one shift for all transitions is crude, and those within an ion's own shell, which colour many such crystals, are missing. Its magnetic order, with its orbitals, has less symmetry than the given structure, and so adds to any difference between polarisations. Domains, or warmth, would average that part out. If p, d or f levels of Ir form a band edge, spin–orbit coupling mixes them, which can brighten a weak or forbidden transition, though not one that parity forbids.", "The order of its spins splits polarisations that the given structure makes alike, so the spread of the onsets is unsure, and the birefringence may owe something to that order.", "The remaining notes are on the crystal's structure and ground state.", "The magnetic order is undecided, since the states that were compared may fill their orbitals differently.", "Without a U, the gap in r²SCAN of a compound with moments on an open d shell can be several times too narrow."]}, "run_times": {"this_property": ["HSE06 single point with band energies (20 atoms, 32 k-points, bands at 2 k-points, spin-polarised): 67 s on 16 vCPUs (AMD EPYC).", "r²SCAN single point with independent-particle optics (20 atoms, 192 k-points, 48-point k-mesh for the optics, 146 bands, k·p interpolation between the k-points, spin-polarised): 76 s on 16 vCPUs (AMD EPYC).", "r²SCAN single point with independent-particle optics (20 atoms, 192 k-points, 1 k-point for the optics, 35 empty bands, spin-polarised): 59 s on 16 vCPUs (AMD EPYC).", "Together these used 54 vCPU-minutes."]}}